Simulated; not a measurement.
{"formula": "In3AsSe6", "space_group": "P-1", "property": "point defect", "of": {"defect": "As vacancy"}, "method": {"name": "HSE06 supercell at one k-point, with the atoms held where r²SCAN+rVV10 left them after a search in PBEsol, and corrected for its size", "program": "VASP 6.6.1, with our DFT code for the band gap and the permittivities, and pydefect 0.10.1 for the correction", "known_error": "This sort of defect wasn't checked systematically, but donors' levels deeper than 0.1 eV were 0.3 eV from measured ones on average, and anion vacancies' 0.5 eV."}, "notes": ["Charges from +1 to −3 were calculated, in a supercell of 60 atoms whose images lie 12.1 Å apart. There, at one mean-value k-point, away from Γ, VASP relaxed 35 defect structures with PBEsol, and then, with r²SCAN+rVV10, the best at each charge that the defect held. A relaxation stops, often at its first step in the second functional, once it is predicted to gain under 4 meV more in the first or 8 meV in the second, and that gain is counted. One that runs out of steps may have up to 50 meV left. The size correction (after Kumagai and Oba) uses a static permittivity of 13.2 to 18.9 by axis.", "Only the nearest neighbours are listed, so longer bonds may be left out."], "caution": "Some of these results are doubtful; see the notes after them.", "structure": {"cell": {"a": 4.043, "b": 11.41, "c": 12.851, "alpha": 108.5, "beta": 92.4, "gamma": 102.27}, "sites": [["In", "2i", 0.0411, 0.1721, 0.1185], ["In", "2i", 0.2369, 0.6769, 0.2775], ["In", "2i", 0.347, 0.6409, 0.6429], ["As", "2i", 0.1261, 0.0899, 0.7663], ["Se", "2i", 0.0459, 0.192, 0.3383], ["Se", "2i", 0.2651, 0.5461, 0.4054], ["Se", "2i", 0.2572, 0.9506, 0.0939], ["Se", "2i", 0.2898, 0.3358, 0.8579], ["Se", "2i", 0.2704, 0.9144, 0.3806], ["Se", "2i", 0.3694, 0.6657, 0.8599]], "relaxed_in": "r²SCAN+rVV10", "starting_structure": "a calculated one from the Alexandria database"}, "values": {"host_band_gap_eV": 1.41, "stable_charges": [1, -1, -3], "transition_levels": [{"charges": "+1/-1", "above_valence_band_eV": 0.79, "below_conduction_band_eV": 0.62}, {"charges": "-1/-3", "above_valence_band_eV": 1.02, "below_conduction_band_eV": 0.39}]}, "ground_state": {"method": "r²SCAN+rVV10", "program": "our DFT code", "energy_above_hull_meV_per_atom": 35, "magnetic_order": "none"}, "notes_on_the_results": {"notes": ["VASP then ran HSE06 on five of the defect's structures and on the perfect cell, with the atoms held. Those are the states that were stable in r²SCAN or might become so, and the hybrid hasn't tested any other charge. The valence-band top is the perfect cell's highest level, moved by r²SCAN's step from its k-point to the true top, and the gap of 1.4 eV is HSE06's by our DFT code.", "As the Fermi level rises through the gap, the defect's charge goes from +1 to −1, then −3. (+1/−1) lies 0.79 eV above the valence-band top and 0.62 eV below the conduction-band bottom. It takes more than one electron at once (negative U), and there the charge 0 lies 0.36 eV higher. (−1/−3) lies 1.02 eV above the valence-band top and 0.39 eV below the conduction-band bottom. It takes more than one electron at once (negative U), and there the charge −2 lies 0.37 eV higher.", "Counting from the valence-band top, the study from r²SCAN+rVV10's energies, in the same gap, has (+1/−1) at 0.73 eV; (−1/−3) at 0.86 eV.", "At a charge of −3, its 3 nearest Se (at first 2.41 to 2.60 Å away) move by up to 0.5 Å outwards. At a charge of −1, its 3 nearest Se (at first 2.41 to 2.60 Å away) move by up to 0.2 Å outwards and 0.1 Å inwards, and two Se have formed a bond of 2.37 Å. At a charge of +1, one Se atom nearby moves 2.2 Å, into the empty site, and then has 2 Se at 2.38 to 2.42 Å.", "At a charge of +1 at least one starting structure didn't settle, or rearranged the whole cell, and is left out. At a charge of −1 or above, the vacancy's holes can bond the anions around it in many ways. So further starting structures brought those anions together, or moved one towards the empty site. The most promising new structures, if any, were also relaxed in r²SCAN+rVV10, and count where it finds them clearly lower. A still lower one isn't ruled out.", "The remaining notes are on the crystal's structure and ground state.", "The crystal's relaxation moved far from the starting structure.", "The crystal's strongest bonds, judged by their lengths, formed layers before its relaxation, and now form a three-dimensional network.", "At its size, the gap in r²SCAN+rVV10 is typically 20 to 40% too narrow, by our tests, and can be under half the real one."]}, "run_times": {"this_property": ["Our DFT code, r²SCAN single point, 2 runs (20 atoms): 23 s (20 k-points) and 40 s (90 k-points) on 4 vCPUs.", "Our DFT code, r²SCAN single point with band energies, 3 runs (20 atoms, 20 k-points): from 16 s (bands at 30 k-points) to 25 s (bands at 75 k-points) on 16 vCPUs, summing to 66 s.", "Our DFT code, r²SCAN single point with band energies, 2 runs (20 atoms): 33 s (48 k-points, bands at 4 k-points) and 1.9 min (20 k-points, bands at 61 k-points) on 4 vCPUs.", "Our DFT code, HSE06 single point with band energies (20 atoms, 24 k-points, bands at 6 k-points): 3.7 min on 32 vCPUs (AMD EPYC).", "Our DFT code, r²SCAN DFPT Γ-point phonons, permittivity and Born charges with their ground state (20 atoms, 32 k-points, further k-points of its own for the field's response): 5.3 min on 16 vCPUs (Intel Xeon).", "pydefect, finite-size charge corrections, 45 runs: 2 to 3 s each on 4 vCPUs, summing to 1.9 min.", "Its runs, timed or not, include those on the perfect crystal, and the semilocal search for the defect's structures."]}}